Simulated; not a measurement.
{"formula": "Sc2Fe3Ir", "space_group": "P6_3/mmc", "property": "Bader charges", "method": {"name": "r²SCAN, with Bader's analysis of the density", "program": "our DFT code", "known_error": "In our tests on over 100 crystals, our DFT code's and VASP's mean charges of an element differed by 0.01 e in the median, and by about 0.3 e at most, in perchlorates, where our DFT code's match a calculation with all the electrons."}, "notes": ["A Bader charge is not an oxidation state: in a salt it's usually smaller, and in an alloy it also counts how the atoms share the space.", "Our own script averages the atoms' charges, and gives any maximum of the density on a bond between two like atoms of a non-metal or metalloid to those atoms.", "Electrons between the atoms, as in an electride, count as an atom's unless the density has a maximum there.", "The values leave out spin–orbit coupling.", "The remaining notes are on the crystal's structure and ground state.", "r²SCAN puts the magnetic metals Cr, Fe and Co too low in energy beside many of their compounds, so one that has been made can seem unstable, most of all where that element is among its competing phases.", "r²SCAN can give a metal moments that are too large, or that the real one lacks, and can choose the wrong order."], "values": {"mean_charges_e": {"Sc": 1.5, "Fe": -0.34, "Ir": -1.98}, "mean_basin_volumes_Å3": {"Sc": 10.9, "Fe": 15.0, "Ir": 24.2}}, "structure": {"cell": {"a": 4.995, "c": 8.436}, "sites": [["Sc", "4f", "1/3", "2/3", 0.062], ["Fe", "6h", 0.8294, 0.6588, 0.25], ["Ir", "2a", 0, 0, 0]], "relaxed_in": "r²SCAN", "starting_structure": "a calculated one from the Alexandria database"}, "ground_state": {"method": "r²SCAN", "program": "our DFT code", "energy_above_hull_meV_per_atom": 40, "magnetic_order": "ferrimagnetic"}, "notes_on_the_results": {"notes": ["The remaining notes are on the crystal's structure and ground state.", "The crystal lies 40 meV per atom above another structure of this formula, one from Alexandria in space group R-3m."]}, "run_times": {"this_property": ["Our DFT code, r²SCAN single point with Bader charges (12 atoms, 600 k-points, spin-polarised): 22 s on 16 vCPUs (AMD EPYC)."]}}